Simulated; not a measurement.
{"formula": "HfTiSi2As2", "space_group": "P4mm", "property": "relaxed structure and formation energy", "method": {"name": "r²SCAN", "program": "dft", "known_error": "On compounds other than oxides and halides in our tests, it missed measured formation enthalpies by 0.06 eV per atom and volumes by 1.6% on average. Its competing phases and elements may have used any of our builds. Put on one zero, their energies agreed within 0.13 meV per atom in nine of ten, but about one magnetic run in fifty ended in another state."}, "notes": ["A learned potential took the relaxation's first steps, and DFT finished it. No distortion of lower symmetry was looked for, except any that an order of spins or orbitals brings, so the crystal may be unstable against one.", "The values with spin–orbit coupling rest on a further run, with no atom moved. All the others leave it out.", "The hull is built from a list of measured and predicted phases of these elements, in the same method. Most of those were relaxed by a learned potential and then loosely by DFT, which in a few left the potential's cell as it was.", "In our tests the cohesive energies of 22 transition metals missed by 0.4 eV per atom on average, and a compound carries its elements' errors in proportion.", "The states at the Fermi level are averaged over about 0.1 eV.", "A label such as As1 counts that element's sites, in the structure's order.", "Our list of phases has no other structure of this formula, so none was compared."], "values": {"formation_energy_eV_per_atom": -0.692, "energy_above_hull_meV_per_atom": 45, "cohesive_energy_eV_per_atom": 5.05, "band_gap_eV": 0.0, "states_at_fermi_level_per_eV_per_atom": 0.31, "unenhanced_sommerfeld_coefficient_mJ_per_K2_per_mol_of_atoms": 0.74, "density_g_per_cm3": 7.17, "volume_Å3_per_atom": 16.68, "magnetic_order": "none", "formation_energy_with_spin_orbit_eV_per_atom": -0.692, "band_gap_with_spin_orbit_eV": 0.0, "states_at_fermi_level_with_spin_orbit_per_eV_per_atom": 0.32, "dimensions_of_bonding": 3, "is_polar": true, "nearest_neighbours_Å": {"Si–Si": 2.49, "Ti–As": 2.65, "Hf–As": 2.71}, "neighbours": {"Hf": "5 As (4 at 2.71 and 1 at 2.93 Å), 4 Si at 2.81 Å and 4 Hf at 3.52 Å", "Ti": "5 As (4 at 2.65 and 1 at 2.77 Å) and 4 Si at 2.69 Å", "Si": "4 Si at 2.49 Å, 2 Ti at 2.69 Å and 2 Hf at 2.81 Å", "As1": "4 Ti at 2.65 Å, 1 Hf at 2.93 Å and 4 As at 3.11 Å", "As2": "4 Hf at 2.71 Å, 1 Ti at 2.77 Å and 4 As at 3.11 Å"}, "shortest_distances_of_other_pairs_Å": {"Ti–Ti": 3.52}, "lowest_mixture_of_other_formulas": [{"formula": "HfTiAs2", "space_group": "P6_3mc", "share_of_atoms": 0.667, "formation_energy_eV_per_atom": -1.106, "structure_is_from": "OQMD"}, {"formula": "Si", "share_of_atoms": 0.333}], "energy_above_that_mixture_meV_per_atom": 45}, "structure": {"cell": {"a": 3.525, "c": 8.058}, "sites": [["Hf", "1a", 0, 0, 0], ["Ti", "1b", 0.5, 0.5, 0.4761], ["Si", "2c", 0.5, 0, 0.7286], ["As", "1a", 0, 0, 0.3633], ["As", "1b", 0.5, 0.5, 0.1323]], "relaxed_in": "r²SCAN", "before_relaxation": {"source": "a calculated one from the Open Quantum Materials Database", "space_group": "P4mm", "cell": {"a": 3.536, "c": 8.067}, "sites": [["Hf", "1a", 0, 0, 0], ["Ti", "1b", 0.5, 0.5, 0.4776], ["Si", "2c", 0.5, 0, 0.7287], ["As", "1a", 0, 0, 0.3635], ["As", "1b", 0.5, 0.5, 0.1352]]}}, "notes_on_the_results": {"notes": ["Through its 5 As, Hf shares edges with 4 Hf and 4 Ti, and corners with 4 Hf (Hf–As–Hf 134°). Through its 5 As, Ti shares edges with 4 Hf and 4 Ti, and corners with 4 Ti (Ti–As–Ti 140°). That count leaves out Si.", "The formation energy is relative to hcp Hf, ω-Ti (lower in r²SCAN than its usual form), diamond Si and black As (not its usual form).", "No lower state came from starting with parallel or opposed spins."]}, "run_times": {"relaxation_and_ground_state": ["The learned potential PET-MAD, first guess at the structure, which DFT may not use (6 atoms): 11 s on 4 vCPUs (Intel Xeon).", "r²SCAN single point, 13 runs: from 7 s (6 atoms, 294 k-points, light settings) to 41 s (12 atoms, 192 k-points, spin-polarised, light settings) on 4 vCPUs (AMD EPYC), summing to 3.4 min.", "r²SCAN relaxation (6 atoms, 384 k-points, 7 steps): 23 s on 4 vCPUs (AMD EPYC).", "r²SCAN relaxation (6 atoms, 864 k-points, 5 steps): 13 s on 16 vCPUs (AMD EPYC).", "r²SCAN single point with band energies (6 atoms, 432 k-points, bands at 214 k-points): 25 s on 4 vCPUs (AMD EPYC).", "r²SCAN single point with density of states (6 atoms, 216 k-points, 1,728-point k-mesh for the density of states): 20 s on 4 vCPUs (AMD EPYC).", "r²SCAN+SOC single point with density of states (6 atoms, 216 k-points, 1,728-point k-mesh for the density of states): 17 s on 16 vCPUs (AMD EPYC).", "Together these used 27 vCPU-minutes."]}}